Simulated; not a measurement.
{"formula": "CoPt3O8", "space_group": "R-3m", "property": "effective masses", "method": {"name": "r²SCAN+rVV10 without spin–orbit coupling or phonons, as the bare bands' conductivity masses, averaged over each edge's carriers at 300 K", "program": "The DFT code and BoltzTraP2 26.3.1", "known_error": "We have no test on magnets or on bands as narrow as its electrons', whose masses depend strongly on the functional, and whose real carriers often hop as small polarons."}, "notes": ["A carrier's mass is the harmonic mean over directions.", "The distance to the next band is the least at one k-point, among the states within 0.1 eV of the edge.", "Spin–orbit coupling on its heavy atoms can change the masses markedly.", "The moments are held in their order, which a real crystal may have lost at 300 K. Another order, even of nearly the same energy, can halve or double a heavy mass.", "Values are capped at 50 mₑ. A heavier mass is only rough, and the interpolation's noise can make it far too light.", "The remaining notes are on the crystal's structure and ground state.", "Without a U, the gap in r²SCAN+rVV10 of a compound with moments on an open d shell can be several times too narrow.", "r²SCAN+rVV10 can choose the wrong magnetic order, or give one to a crystal that really has none."], "caution": "Some of these results are doubtful; see the notes after them.", "values": {"electron_mass_mₑ": 5.6, "electron_masses_by_direction_mₑ": {"in the ab plane": 3.8, "along c": "over 50"}, "electron_density_of_states_mass_mₑ": 10, "effective_density_of_conduction_states_at_300_K_per_cm3": 8.3e+20, "distance_to_the_next_conduction_band_of_its_spin_eV": 0.96, "hole_mass_mₑ": 2.6, "hole_masses_by_direction_mₑ": {"in the ab plane": 1.8, "along c": 14}, "hole_density_of_states_mass_mₑ": 5.4, "effective_density_of_valence_states_at_300_K_per_cm3": 3.2e+20, "distance_to_the_next_valence_band_of_its_spin_eV": 0.04}, "structure": {"cell": {"a": 6.081, "c": 12.753}, "sites": [["Co", "3a", 0, 0, 0], ["Pt", "9e", 0.5, 0, 0], ["O", "6c", 0, 0, 0.2574], ["O", "18h", 0.1587, 0.8413, 0.0718]], "relaxed_in": "r²SCAN+rVV10", "starting_structure": "a calculated one from the Alexandria database"}, "ground_state": {"method": "r²SCAN+rVV10", "program": "dft", "energy_above_hull_meV_per_atom": 98, "magnetic_order": "antiferromagnetic", "kind_of_order_is_decided_in_this_method": false}, "notes_on_the_results": {"notes": ["Electrons: 3.76 mₑ in the ab plane and 220 along c, with a harmonic mean of 5.59. Their density-of-states mass, with all bands and valleys, is 10.3 mₑ. At the edge's own wavevector, the next band of its spin lies 1.09 eV higher. Among the states within 0.1 eV of the edge, that vertical distance falls to about 0.96 eV.", "HSE06 puts a band edge in another valley, so the masses may differ from these.", "The gap of these bands, 0.50 eV, is well under HSE06's, 2.16, but HSE06 can overstate the gaps of such compounds, so either may be the nearer.", "The real crystal may be a metal, without these band edges.", "The magnetic cell is twice as large as the crystal's primitive cell. That folds the bands, so the next band can be the same one, brought from another wavevector.", "The remaining notes are on the crystal's structure and ground state.", "The magnetic order is undecided, since the lowest states are too close to rank with confidence."]}, "run_times": {"this_property": ["r²SCAN+rVV10 single point with band energies, 7 runs (24 atoms, 200 k-points, spin-polarised): from 13 s (bands at 1 k-point) to 67 s (bands at 320 k-points) on 16 vCPUs (AMD EPYC), summing to 4.5 min.", "BoltzTraP2, band interpolation and Boltzmann transport (24 atoms, 16 bands, 468 irreducible k-points): 17 s on 4 vCPUs (AMD EPYC).", "Together these used 73 vCPU-minutes."]}}